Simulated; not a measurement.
{"formula": "Cs4HTeBr", "space_group": "I4mm", "property": "spin–orbit splittings at the band edges", "method": {"name": "r²SCAN with spin–orbit coupling", "program": "dft", "known_error": "In our tests on 11 semiconductors with no atom heavier than tellurium, r²SCAN's split-off energies were typically 5% under the measured ones (in Carrier and Wei, arXiv:cond-mat/0403409), while its gaps are usually too narrow, and its spin splittings have had only one test against measurement (Sakano et al., arXiv:1205.3005)."}, "notes": ["The bands, and so the gap, were made self-consistent with spin–orbit coupling, with no atom moved.", "The remaining notes are on the crystal's structure and ground state.", "The gap in r²SCAN+rVV10 is typically 20 to 30% too narrow, by our tests.", "With spin–orbit coupling a gap in r²SCAN+rVV10 is usually too narrow, so it needn't be nearer the real one than the gap without."], "caution": "Some of these results are doubtful; see the notes after them.", "structure": {"cell": {"a": 5.596, "c": 19.62}, "sites": [["Cs", "2a", 0, 0, 0], ["Cs", "2a", 0, 0, 0.3522], ["Cs", "4b", 0, 0.5, 0.1719], ["H", "2a", 0, 0, 0.2035], ["Te", "2a", 0, 0, 0.5404], ["Br", "2a", 0, 0, 0.8108]], "relaxed_in": "r²SCAN+rVV10", "starting_structure": "a calculated one from the Alexandria database"}, "values": {"r²SCAN_gap_without_the_coupling_eV": 2.41, "r²SCAN_gap_with_the_coupling_eV": 2.2, "valence_top_at": "Γ", "conduction_bottom_at": "Γ", "valence_spin_splitting_meV": 0, "valence_spin_splitting_coefficient_α_eV_Å": "under 0.05", "conduction_spin_splitting_meV": 0, "conduction_spin_splitting_coefficient_α_eV_Å": "under 0.05"}, "ground_state": {"method": "r²SCAN+rVV10", "program": "dft", "energy_above_hull_meV_per_atom": 59, "magnetic_order": "none"}, "notes_on_the_results": {"notes": ["Without the coupling, the valence edge at Γ has three levels within 446 meV. With it, the second pair of levels there lies 263 meV lower than the first, and the third 855 meV lower. The closest fit to one threefold level has a split-off energy of 607 meV. That doesn't count as a value, since levels so far apart may be unrelated, and fit by chance.", "Without the coupling, the conduction edge isn't a threefold level that lies clear of the other bands, so it gets no split-off energy.", "Spins at the valence edge: the band's two branches lie within 1 meV of each other. Near Γ they have no splitting that is linear in k, or one with a coefficient under 0.05 eV Å. The fit gives about 0.042, which is too small to be resolved here.", "Spins at the conduction edge: the band's two branches lie within 1 meV of each other. Near Γ they have no splitting that is linear in k, or one with a coefficient under 0.05 eV Å. The fit gives about 0.027, which is too small to be resolved here."]}, "run_times": {"this_property": ["r²SCAN single point, 2 runs (7 atoms): 7 s (32 k-points) and 14 s (147 k-points) on 4 vCPUs (Intel Xeon).", "r²SCAN single point with band energies, 2 runs (7 atoms, 32 k-points): 12 s (bands at 13 k-points) and 25 s (bands at 49 k-points) on 4 vCPUs (Intel Xeon).", "r²SCAN+SOC single point with band energies (7 atoms, 32 k-points, with a search for the band edges over many further k-points): 27 s on 16 vCPUs (Intel Xeon).", "Together these used 11 vCPU-minutes."]}}